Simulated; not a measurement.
{"material": "amorphous SiO₂/largely crystalline HfO₂ with an oxide layer of 50% B and 50% Sc, at 10.9×10¹⁴ cations/cm²", "family": "thinner and thicker dipole layers between amorphous silica and largely crystalline hafnia", "design": {"dopant": "Sc", "codopant": "B", "share": 50, "cations": 12}, "added_cations_1e14_per_cm2": {"B": 5.44, "Sc": 5.44}, "method": "Learned potentials made this structure. NEP89 quenched the two films, and PET-MAD relaxed them, and then, with every mass set to 25 u, melted the middle of the stack at 5000 K, held it at 3200 K for 4.5 ps, cooled it to 1400 K in 9 ps and then to 100 K, and relaxed it. r²SCAN at 500 eV (PAW, Γ point, dipole correction) then relaxed it for up to 12 steps, towards 0.12 eV/Å. Atoms tagged 0 stayed where the potentials put them, and those tagged 2 moved as one body. The undoped stacks' and crystalline oxides' values were calculated beforehand in the DFT code, with the same PAW files. A threshold shift is the vacuum step of a blank, which is the same stack with a layer of HfO₂, less this stack's. The blank's layer has as many cations as this one. What HSE06 adds to the blank is taken from a blank with eight. No cell was tested for whether bonds still join the silica to the hafnia.", "check_against_measurements": "At this dose the method failed its check. With La, Al and Y, mean shifts from the blank were 0.37 V off, where predicting no shift gives 0.29, though the three came out in the measured order. From the stack with no layer, which wasn't the check's zero, they were 0.20 V off. The measured values were interpolated or scaled from other doses, and the other elements and quantities are unchecked at this one. No measured shift was compared for B. Measured with Sc alone, in other stacks: −0.05 V for a whole film of its oxide, with fixed charge taken out (Adachi et al., ECS Transactions 11(4), 157, 2007).", "limits": "There is no silicon channel, gate metal or fixed charge, and the layer was put at the interface by hand. The potentials have no explicit long-range electrostatics. PET-MAD's energies favour large dipoles more than r²SCAN's do, so it probably exaggerates differences between layers. The slab's free faces can set its gap. The melt's height is fixed by an assumed volume for each oxide, which the added thickness mostly repeats.", "note": "This is one small glass. Its step scatters from glass to glass by 0.6 to 1.2 V, depending on the layer, so only the mean of many is a prediction. A state's shares are as the DFT code divides it among the atoms, and another division would give other shares.", "zero_of_the_shifts": "The blank only adds HfO₂ to HfO₂, which should shift nothing, yet its vacuum step lies 0.41 ± 0.05 V from that of the stack with no layer, for an unknown cause. So the zero of these shifts is unsure by about that much, and those from the blank were mostly more negative than the measured ones. This layer's mean shift is negative from the blank and positive from the stack with no layer, so the calculation doesn't show which way it moves a threshold.", "threshold_shift_of_all_cells_V": {"mean": -0.246, "standard_error": 0.081, "cells": 127, "mean_from_the_stack_with_no_layer": 0.161}, "r2SCAN": {"vacuum_step_hafnia_less_silica_eV": -1.495, "slab_gap_eV": 3.954, "highest_filled_state_shares": {"O": 0.95, "Si": 0.03, "Hf": 0.0, "B": 0.0, "Sc": 0.02}, "lowest_empty_state_shares": {"O": 0.37, "Si": 0.0, "Hf": 0.56, "B": 0.02, "Sc": 0.05}, "threshold_shift_V": -0.178, "largest_force_left_eV_per_angstrom": 0.071, "dopants": {"B": {"effective_coordination_number": 2.98, "oxygen_bond_angstrom": 1.373, "share_of_its_oxygens_on_Si": 0.22, "share_of_its_oxygens_on_Hf": 0.72}, "Sc": {"effective_coordination_number": 5.54, "oxygen_bond_angstrom": 2.127, "share_of_its_oxygens_on_Si": 0.25, "share_of_its_oxygens_on_Hf": 0.79}}, "Si_O_Si_bridges": 42, "oxygens_on_one_Si": 12, "O_O_bonds": 0}, "structure_from_the_learned_potentials": {"cell_angstrom": [10.5, 10.5, 30.0], "elements": "O O O O O Si Si O Si Si Si Si O O O O O O Si O O O Si O Si Si O Si Si O O O O O O Si O O O O Si O O O O Si Si Si O O O Si Si Si O O O O O O O Si O O O Si O O Si Si O O Hf O O O Hf Hf O O O O Hf O O Hf O O Hf O Hf O O O Hf O O O O O Hf Hf O O O O O O O Hf O O O O O O O Hf Hf Hf Hf O O O O O Hf O O Hf Hf O O Hf Hf O O Hf Hf O Hf Hf O O O B O O O Sc B O O B B Sc Sc Sc O Sc O O B B O O O O O Sc O O O O", "tags": "000111011101001011000011101100111010001100010100101011000010011110001111122112112121112111222211122221122222211211121122211122222212112112111221111111111111111111111111111111", "positions_angstrom": [[0.65, 7.372, 8.795], [7.923, 1.244, 9.024], [8.606, 9.774, 6.011], [3.114, 1.701, 13.849], [0.635, 8.909, 10.786], [7.771, 6.912, 10.145], [7.054, 9.508, 6.453], [6.555, 7.332, 11.097], [7.989, 2.815, 9.392], [5.202, 6.613, 11.617], [3.577, 5.791, 7.386], [3.37, 8.388, 13.216], [9.646, 9.429, 8.318], [1.666, 3.479, 5.459], [8.848, 8.072, 10.246], [0.365, 2.667, 7.557], [8.439, 4.416, 12.885], [2.566, 5.287, 11.132], [6.63, 6.561, 7.189], [2.725, 1.775, 7.08], [2.504, 6.864, 6.787], [7.392, 6.573, 8.633], [3.823, 0.755, 12.734], [2.826, 0.526, 11.446], [9.378, 0.646, 12.376], [6.426, 0.661, 8.761], [5.724, 0.463, 10.179], [9.119, 4.375, 11.421], [10.016, 9.482, 6.75], [9.395, 3.806, 5.686], [9.203, 3.132, 10.399], [8.474, 5.548, 10.583], [4.061, 7.716, 11.896], [0.58, 0.2, 6.567], [9.722, 9.628, 12.862], [1.262, 1.297, 7.57], [8.175, 3.65, 7.999], [7.003, 2.709, 5.76], [6.699, 2.872, 10.481], [1.886, 2.794, 10.988], [0.353, 3.848, 6.41], [1.536, 0.612, 8.999], [5.041, 6.431, 7.477], [5.244, 1.523, 12.406], [3.737, 4.37, 6.64], [0.376, 8.547, 12.384], [5.783, 1.675, 6.069], [3.136, 2.977, 6.075], [2.366, 8.852, 16.83], [4.432, 2.27, 5.342], [4.165, 9.817, 13.424], [7.929, 3.869, 6.412], [1.729, 4.152, 11.888], [1.556, 1.193, 10.647], [6.676, 9.743, 8.026], [6.801, 7.912, 6.284], [5.627, 1.62, 7.703], [6.175, 0.134, 5.627], [3.71, 3.705, 15.6], [0.434, 5.36, 7.027], [0.163, 8.031, 6.334], [10.225, 8.486, 9.522], [0.079, 0.985, 11.304], [7.83, 0.797, 11.805], [4.709, 5.724, 10.337], [0.928, 6.899, 7.24], [2.892, 5.455, 8.817], [7.207, 5.324, 6.302], [6.419, 1.438, 11.301], [3.258, 2.131, 15.403], [0.153, 4.564, 11.852], [10.472, 7.055, 12.767], [0.407, 2.517, 19.638], [1.54, 0.153, 22.645], [10.284, 8.258, 24.655], [6.912, 6.847, 21.04], [7.028, 5.181, 14.163], [3.287, 1.57, 23.129], [1.826, 8.847, 13.06], [5.226, 3.893, 18.369], [6.789, 0.2, 24.6], [1.459, 8.198, 19.648], [10.285, 6.818, 23.132], [5.405, 6.253, 18.977], [7.392, 0.549, 16.076], [0.905, 7.434, 16.974], [5.036, 7.933, 22.842], [3.332, 1.163, 21.026], [1.987, 10.124, 20.59], [9.148, 3.803, 19.509], [5.037, 9.406, 24.23], [8.548, 5.404, 22.646], [3.287, 0.201, 24.602], [8.534, 7.93, 22.844], [5.74, 10.383, 16.949], [1.394, 0.789, 19.212], [8.115, 6.14, 18.302], [6.783, 8.259, 24.658], [5.036, 2.684, 22.838], [6.788, 5.449, 24.601], [5.037, 4.156, 24.229], [1.483, 5.95, 20.225], [8.588, 0.825, 18.848], [10.29, 5.45, 24.605], [3.287, 5.451, 24.603], [3.288, 8.26, 24.656], [8.548, 0.153, 22.646], [1.539, 5.403, 22.646], [10.289, 0.198, 24.603], [8.492, 2.267, 15.297], [10.1, 8.661, 18.265], [8.537, 2.682, 22.843], [3.332, 6.718, 20.957], [10.174, 6.428, 20.935], [3.917, 9.291, 20.143], [1.536, 7.931, 22.845], [7.265, 7.945, 15.549], [6.569, 7.138, 17.275], [3.285, 6.821, 23.131], [6.784, 6.82, 23.132], [1.537, 9.406, 24.231], [7.114, 9.046, 17.862], [9.51, 3.986, 15.492], [0.365, 2.915, 17.612], [5.042, 0.157, 22.645], [10.289, 3.009, 24.653], [8.537, 9.405, 24.231], [6.785, 3.01, 24.654], [1.54, 2.681, 22.841], [1.539, 4.155, 24.23], [8.402, 10.423, 20.598], [3.289, 3.009, 24.655], [7.697, 3.16, 17.231], [5.101, 7.631, 20.529], [6.786, 1.572, 23.13], [4.764, 8.43, 16.987], [1.559, 3.999, 20.147], [8.54, 4.155, 24.23], [5.149, 0.422, 20.486], [6.904, 1.476, 20.953], [8.366, 5.605, 20.332], [10.288, 1.568, 23.129], [5.038, 5.406, 22.644], [10.02, 1.453, 21.073], [6.139, 5.5, 16.042], [0.168, 8.67, 19.487], [0.569, 5.93, 18.316], [6.659, 4.414, 20.07], [6.526, 9.378, 20.592], [10.381, 5.418, 13.877], [8.565, 7.587, 15.318], [5.619, 5.732, 12.927], [0.95, 6.117, 15.461], [3.421, 7.991, 16.872], [5.71, 4.854, 19.168], [9.462, 4.504, 17.449], [2.872, 5.593, 15.075], [8.877, 9.991, 17.152], [1.84, 1.788, 16.112], [7.317, 2.57, 19.092], [6.754, 3.26, 14.712], [3.058, 6.659, 16.956], [0.611, 1.909, 16.673], [3.391, 5.477, 10.079], [3.535, 7.294, 14.378], [5.68, 0.975, 18.598], [9.618, 8.248, 15.901], [10.174, 9.344, 20.569], [1.923, 4.446, 13.488], [5.63, 3.531, 16.448], [9.351, 1.649, 13.639], [8.67, 6.383, 14.657], [4.545, 1.367, 16.105], [10.036, 1.106, 16.345]]}, "structure_after_r2SCAN": {"cell_angstrom": [10.5, 10.5, 30.0], "elements": "O O O O O Si Si O Si Si Si Si O O O O O O Si O O O Si O Si Si O Si Si O O O O O O Si O O O O Si O O O O Si Si Si O O O Si Si Si O O O O O O O Si O O O Si O O Si Si O O Hf O O O Hf Hf O O O O Hf O O Hf O O Hf O Hf O O O Hf O O O O O Hf Hf O O O O O O O Hf O O O O O O O Hf Hf Hf Hf O O O O O Hf O O Hf Hf O O Hf Hf O O Hf Hf O Hf Hf O O O B O O O Sc B O O B B Sc Sc Sc O Sc O O B B O O O O O Sc O O O O", "tags": "000111011101001011000011101100111010001100010100101011000010011110001111122112112121112111222211122221122222211211121122211122222212112112111221111111111111111111111111111111", "positions_angstrom": [[0.65, 7.372, 8.795], [7.923, 1.244, 9.024], [8.606, 9.774, 6.011], [3.032, 1.75, 13.765], [0.642, 8.938, 10.777], [7.707, 6.984, 10.137], [7.054, 9.508, 6.453], [6.487, 7.584, 10.991], [7.967, 2.821, 9.388], [5.196, 6.768, 11.528], [3.577, 5.791, 7.386], [3.326, 8.433, 13.192], [9.646, 9.429, 8.318], [1.666, 3.479, 5.459], [8.888, 8.031, 10.252], [0.365, 2.667, 7.557], [8.581, 4.416, 12.894], [2.752, 5.18, 11.167], [6.63, 6.561, 7.189], [2.725, 1.775, 7.08], [2.504, 6.864, 6.787], [7.392, 6.573, 8.633], [3.773, 0.786, 12.695], [2.783, 0.548, 11.412], [9.339, 0.674, 12.325], [6.426, 0.661, 8.761], [5.704, 0.46, 10.167], [9.12, 4.466, 11.367], [10.016, 9.482, 6.75], [9.395, 3.806, 5.686], [9.175, 3.199, 10.379], [8.203, 5.575, 10.713], [3.99, 7.786, 11.848], [0.58, 0.2, 6.567], [9.684, 9.669, 12.836], [1.262, 1.297, 7.57], [8.175, 3.65, 7.999], [7.003, 2.709, 5.76], [6.667, 2.871, 10.456], [1.773, 2.804, 10.952], [0.353, 3.848, 6.41], [1.536, 0.612, 8.999], [5.041, 6.431, 7.477], [5.191, 1.554, 12.377], [3.737, 4.37, 6.64], [0.346, 8.6, 12.372], [5.783, 1.675, 6.069], [3.136, 2.977, 6.075], [2.324, 8.898, 16.68], [4.432, 2.27, 5.342], [4.122, 9.86, 13.41], [7.929, 3.869, 6.412], [1.673, 4.19, 11.805], [1.504, 1.2, 10.618], [6.676, 9.743, 8.026], [6.801, 7.912, 6.284], [5.627, 1.62, 7.703], [6.175, 0.134, 5.627], [3.644, 3.75, 15.493], [0.434, 5.36, 7.027], [0.163, 8.031, 6.334], [10.238, 8.491, 9.518], [0.007, 0.981, 11.217], [7.779, 0.807, 11.8], [4.749, 5.866, 10.247], [0.928, 6.899, 7.24], [2.892, 5.455, 8.817], [7.207, 5.324, 6.302], [6.376, 1.448, 11.286], [3.203, 2.173, 15.316], [0.176, 4.81, 11.578], [10.416, 7.123, 12.756], [0.357, 2.559, 19.506], [1.482, 0.182, 22.495], [10.227, 8.288, 24.506], [6.859, 6.878, 20.894], [7.039, 5.226, 14.046], [3.23, 1.599, 22.979], [1.783, 8.897, 13.072], [5.162, 3.958, 18.208], [6.731, 0.229, 24.45], [1.396, 8.228, 19.472], [10.228, 6.847, 22.982], [5.369, 6.301, 18.827], [7.35, 0.599, 15.943], [0.848, 7.508, 16.886], [4.978, 7.962, 22.692], [3.27, 1.198, 20.878], [1.93, 10.162, 20.437], [9.096, 3.84, 19.382], [4.979, 9.435, 24.08], [8.49, 5.434, 22.496], [3.229, 0.23, 24.452], [8.476, 7.96, 22.694], [5.7, 10.422, 16.806], [1.325, 0.816, 19.064], [8.063, 6.177, 18.153], [6.725, 8.288, 24.508], [4.978, 2.713, 22.688], [6.73, 5.478, 24.451], [4.979, 4.185, 24.079], [1.439, 5.976, 20.088], [8.537, 0.862, 18.713], [10.232, 5.479, 24.456], [3.229, 5.48, 24.453], [3.23, 8.29, 24.506], [8.49, 0.182, 22.496], [1.481, 5.432, 22.496], [10.231, 0.228, 24.453], [8.458, 2.315, 15.194], [9.992, 8.686, 18.163], [8.479, 2.711, 22.693], [3.281, 6.76, 20.808], [10.124, 6.47, 20.792], [3.856, 9.333, 19.982], [1.478, 7.96, 22.695], [7.243, 8.031, 15.416], [6.518, 7.183, 17.119], [3.227, 6.85, 22.981], [6.726, 6.849, 22.982], [1.479, 9.435, 24.081], [7.062, 9.097, 17.728], [9.495, 4.01, 15.416], [0.318, 2.958, 17.502], [4.984, 0.186, 22.495], [10.231, 3.038, 24.503], [8.479, 9.434, 24.081], [6.727, 3.039, 24.505], [1.482, 2.71, 22.692], [1.481, 4.184, 24.08], [8.345, 10.453, 20.453], [3.231, 3.038, 24.505], [7.633, 3.19, 17.1], [5.049, 7.676, 20.374], [6.728, 1.601, 22.98], [4.719, 8.462, 16.864], [1.509, 4.035, 20.016], [8.482, 4.184, 24.08], [5.089, 0.457, 20.333], [6.852, 1.502, 20.808], [8.316, 5.652, 20.186], [10.23, 1.597, 22.979], [4.98, 5.435, 22.494], [9.956, 1.488, 20.925], [6.1, 5.551, 15.882], [0.099, 8.701, 19.366], [0.501, 5.957, 18.192], [6.614, 4.453, 19.913], [6.462, 9.412, 20.446], [10.36, 5.452, 13.803], [8.541, 7.64, 15.215], [5.695, 5.87, 12.796], [0.902, 6.168, 15.398], [3.375, 8.033, 16.757], [5.668, 4.904, 19.012], [9.44, 4.58, 17.332], [2.802, 5.632, 15.033], [8.825, 10.036, 17.011], [1.809, 1.816, 16.044], [7.278, 2.613, 18.956], [6.738, 3.312, 14.572], [3.005, 6.702, 16.894], [0.568, 1.941, 16.578], [3.456, 5.482, 10.055], [3.51, 7.318, 14.329], [5.626, 1.004, 18.451], [9.597, 8.312, 15.78], [10.138, 9.384, 20.456], [1.768, 4.455, 13.421], [5.591, 3.569, 16.303], [9.356, 1.703, 13.556], [8.646, 6.393, 14.641], [4.516, 1.432, 15.978], [9.998, 1.141, 16.244]]}, "run_times": ["melt and quench of 2 cells with the learned potential PET-MAD, 64 runs (174 atoms): 3,039 to 5,379 s each on 4 vCPUs (AMD EPYC).", "r²SCAN relaxation, 127 runs (174 atoms): 98 to 826 s each on 16 vCPUs (AMD EPYC, Intel Xeon).", "HSE06 single point, 4 runs (174 atoms): 584 to 919 s each on 16 vCPUs (AMD EPYC, Intel Xeon)."]}